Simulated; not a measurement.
{"formula": "NaNiO2", "space_group": "C2/m", "property": "relaxed structure and ground state", "method": {"name": "r²SCAN+D3", "program": "dft", "in_general": "The crystal is relaxed with density functional theory in a plane-wave PAW code, using r²SCAN+D3, with spin. That is r²SCAN, a meta-GGA functional, with the D3(BJ) correction for dispersion forces. DFT starts from a learned potential's guess (PET-MAD or PET-OMat) where that lies near the starting structure, and from the starting structure too where the guess goes far. A few collinear magnetic orders are tried wherever a moment survives, and the relaxation keeps the starting symmetry unless such an order lowers it. All this is at 0 K, for perfectly ordered crystals, without zero-point energy, spin–orbit coupling or a Hubbard U. D3 adds an attraction between pairs of atoms, whose strength goes by their elements and their numbers of neighbours. It is used with Becke–Johnson damping and without its three-body term. D4 has one, but its pair terms differ too, since they depend on charges and have other fitted numbers. In the binding between layers, chains or molecules, that difference outweighed the triples in about half of 38 crystals that we compared. For some elements the pairs' strength can change abruptly with the number of neighbours, which put steps of up to 75 meV per atom in the energies of their measured crystals as we scaled the cells. Such steps turned up with Cr, Mn, Fe, Co, Ni, Ge, Mo, Tc, Ru, Pd, In, Sn, W, Re, Tl and Pb, though seldom with some of them."}, "notes": ["The dispersion term of r²SCAN+D3 can change abruptly with an atom's number of neighbours. As we scaled measured crystals' cells, this put steps of up to 15 meV per atom in the energies of some with Ni. We didn't check this crystal or its elements' references for such a step. One could make its cell and energy wrong."], "caution": "Some of these results are doubtful; see the notes after them.", "structure": {"cell": {"a": 5.305, "b": 2.815, "c": 5.516, "beta": 110.76}, "sites": [["Na", "2a", 0, 0, 0], ["Ni", "2d", 0, 0.5, 0.5], ["O", "4i", 0.2143, 0, 0.6974]], "relaxed_in": "r²SCAN+D3", "starting_structure": "a measured one from the Crystallography Open Database", "before_relaxation": {"space_group": "C2/m", "cell": {"a": 5.33, "b": 2.86, "c": 5.59, "beta": 110.5}, "sites": [["Na", "2a", 0, 0, 0], ["Ni", "2d", 0, 0.5, 0.5], ["O", "4i", 0.222, 0, 0.705]]}}, "values": {"volume_Å3_per_atom": 9.63, "density_g_per_cm3": 4.9, "formation_energy_eV_per_atom": -1.441, "band_gap_eV": 0.19, "least_direct_gap_eV": 0.62, "magnetic_order": "ferromagnetic", "net_spin_moment_μB_per_formula_unit": 1.0, "largest_atomic_spin_moment_μB": 0.83}, "measured": ["Measured at an unlisted temperature: a = 5.330 Å, b = 2.860 Å, c = 5.590 Å and β = 110.50° (Dyer et al., Journal of the American Chemical Society 76, 1499, 1954; COD 4124638). The relaxed volume is 3.5% smaller. In the measured cell, the relaxed fractional coordinates put every atom within 0.05 Å of its measured place."], "notes_on_the_results": {"notes": ["Relaxed NaNiO₂: space group C2/m, 4 atoms in the primitive cell, 9.63 Å³ per atom, 4.90 g/cm³", "Neighbours: Na has 6 O (4 at 2.30 and 2 at 2.33 Å) [NaO₆ octahedron, angles 76 to 104°]. Ni has 6 O (4 at 1.89 and 2 at 2.16 Å) [NiO₆ octahedron, uneven bonds, angles 84 to 96°]. O has 3 Ni (2 at 1.89 and 1 at 2.16 Å, the nearest two 96° apart) and 3 Na (2 at 2.30 and 1 at 2.33 Å). The shortest Na–Na distance is 2.81 Å, Ni–Ni 2.81 Å and Na–Ni 3.07 Å.", "Formation energy: −1.441 eV per atom, from bcc Na (space group Im-3m), ferromagnetic fcc Ni (space group Fm-3m) and O₂ molecules.", "Magnetism: undecided, since the lowest states are too close to rank with confidence. One has opposed spins and no net moment, and the results here are for another, which is ferromagnetic, with a net moment of 1.00 μB per formula unit (μ₀M = 0.303 T). The moments within atomic spheres, whose radii are about 0.4 of each atom's shortest bond and so grow with it, are Ni 0.83, O 0.07 μB.", "No state is clearly lower than this one, of those found from 12 collinear starts. On the structure relaxed from parallel spins, rougher runs with fewer k-points give the states these energies in meV per Ni, by the share of Ni–Ni pairs that are opposed: none at 2.81 Å, half at 3.00 Å and half at 5.39 Å, −0.1; none at 2.81 Å, none at 3.00 Å and all at 5.39 Å, 0.0; none at 2.81 Å, none at 3.00 Å and half at 5.39 Å, 0.0; parallel, 0; all at 2.81 Å, half at 3.00 Å and half at 5.39 Å, +3.6. With each relaxed and with the full k-points, the best other state lies 0.2 meV per Ni lower. That is within these runs' error, and here parallel spins are shown. The gap depends on the order: in r²SCAN+D3 and on the same k-points, the other state, with opposed spins and no net moment, has a gap that is 0.36 eV wider. In the rougher runs, an opposed order at +3.5 meV per Ni has a gap in r²SCAN+D3 that is 0.52 eV wider than parallel spins'. The list leaves out further states, from +1.5 up.", "Band gap (r²SCAN+D3): 0.19 eV, indirect, from the zone-boundary point k = (0, 0, 0.5) to a point near k = (0, 0.29, 0.5). Both edges belong to the majority spin. The least direct gap within one spin is 0.62 eV, at a point near k = (0, 0.24, 0.5). Here k is in the reciprocal axes of the conventional cell."]}, "run_times": {"this_calculation": ["r²SCAN+D3 single point, 18 runs: from 4 s (4 atoms, 288 k-points, light settings) to 11 s (16 atoms, 96 k-points, spin-polarised, light settings) on 4 vCPUs (AMD EPYC), summing to 2.0 min.", "r²SCAN+D3 single point, 4 runs (spin-polarised): from 7 s (16 atoms, 108 k-points, light settings) to 20 s (16 atoms, 288 k-points) on 16 vCPUs, summing to 56 s.", "r²SCAN+D3 relaxation, 2 runs (spin-polarised): 14 s (4 atoms, 500 k-points, 7 steps) and 36 s (16 atoms, 288 k-points, 5 steps) on 16 vCPUs (AMD EPYC).", "r²SCAN+D3 single point with band energies (4 atoms, 1,152 k-points, bands at 814 k-points, spin-polarised): 14 s on 16 vCPUs (Intel Xeon).", "r²SCAN+D3 single point with band energies (4 atoms, 1,152 k-points, bands at 33 k-points, spin-polarised): 10 s on 4 vCPUs (AMD EPYC).", "s-dftd3, D3 dispersion energies at several volumes (4 atoms): 1 s on 4 vCPUs (AMD EPYC).", "Together these used 41 vCPU-minutes."]}}